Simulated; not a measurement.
{"formula": "Tl6I5Cl", "space_group": "C2/m", "property": "relaxed structure and formation energy", "method": {"name": "r²SCAN+rVV10", "program": "our DFT code"}, "notes": ["A learned potential took the relaxation's first steps, and DFT finished it. No distortion of lower symmetry was looked for, except any that an order of spins or orbitals brings, so the crystal may be unstable against one.", "The values with spin–orbit coupling rest on a further run, with no atom moved. All the others leave it out. In our tests on six compounds, our DFT code and VASP differed by 0.01 eV per atom on average in the coupling's effect on the formation energy.", "The hull is built from a list of measured and predicted phases of these elements, in the same method. Most of those were relaxed by a learned potential and then loosely by DFT, which in a few left the potential's cell as it was.", "Without spin–orbit coupling, which lowers free atoms of Tl, Pb, Bi and Po, the cohesive energy is too high.", "A label such as Tl1 counts that element's sites, in the structure's order.", "The formation energy is relative to hcp Tl, solid I₂ and Cl₂ molecules.", "Our list of phases has no other structure of this formula, so none was compared.", "Without spin–orbit coupling, the gap in r²SCAN+rVV10 of a halide of Tl or Pb is typically about 10% too narrow.", "With spin–orbit coupling a gap in r²SCAN+rVV10 is usually too narrow, so it needn't be nearer the real one than the gap without."], "structure": {"cell": {"a": 8.292, "b": 14.729, "c": 8.393, "beta": 110.39}, "sites": [["Tl", "4i", 0.2755, 0, 0.7506], ["Tl", "8j", 0.2313, 0.343, 0.7338], ["I", "2a", 0, 0, 0], ["I", "4g", 0, 0.3182, 0], ["I", "4h", 0, 0.1593, 0.5], ["Cl", "2d", 0, 0.5, 0.5]], "relaxed_in": "r²SCAN+rVV10", "before_relaxation": {"source": "a calculated one from the Alexandria database", "space_group": "C2/m", "cell": {"a": 8.576, "b": 14.854, "c": 8.551, "beta": 109.61}, "sites": [["Tl", "4i", 0.2676, 0, 0.7444], ["Tl", "8j", 0.2366, 0.3421, 0.7383], ["I", "2a", 0, 0, 0], ["I", "4g", 0, 0.3243, 0], ["I", "4h", 0, 0.1632, 0.5], ["Cl", "2d", 0, 0.5, 0.5]]}}, "values": {"formation_energy_eV_per_atom": -0.777, "energy_above_hull_meV_per_atom": 29, "cohesive_energy_eV_per_atom": 2.67, "band_gap_eV": 2.24, "gap_is_direct": true, "least_direct_gap_eV": 2.24, "density_g_per_cm3": 6.55, "volume_Å3_per_atom": 40.03, "magnetic_order": "none", "formation_energy_with_spin_orbit_eV_per_atom": -0.692, "band_gap_with_spin_orbit_eV": 1.91, "least_direct_gap_with_spin_orbit_eV": 1.91, "dimensions_of_bonding": 3, "is_polar": false, "nearest_neighbours_Å": {"Tl–Cl": 3.2, "Tl–I": 3.43}, "neighbours": {"Tl1": "1 Cl at 3.26 Å and 5 I (2 at 3.43, 2 at 3.51 and 1 at 3.60 Å) [TlClI₅ octahedron, angles 86 to 100°]", "Tl2": "1 Cl at 3.20 Å and 5 I at 3.43 to 3.50 Å [TlClI₅ octahedron, angles 84 to 97°]", "I1": "6 Tl (4 at 3.44 and 2 at 3.60 Å)", "I2": "6 Tl (2 at 3.43, 2 at 3.48 and 2 at 3.51 Å)", "I3": "6 Tl (2 at 3.43, 2 at 3.44 and 2 at 3.50 Å)", "Cl": "6 Tl (4 at 3.20 and 2 at 3.26 Å)"}, "lowest_mixture_of_other_formulas": [{"formula": "TlI", "space_group": "Cmcm", "share_of_atoms": 0.833, "formation_energy_eV_per_atom": -0.724, "structure_is_from": "the Materials Project"}, {"formula": "TlCl", "space_group": "Pm-3m", "share_of_atoms": 0.167, "formation_energy_eV_per_atom": -1.214, "structure_is_from": "the Materials Project"}], "energy_above_that_mixture_meV_per_atom": 29}, "notes_on_the_results": {"notes": ["Through its 5 I and 1 Cl, each Tl shares edges with 12 Tl, and corners with 6 Tl (Tl–Cl/I–Tl 168 to 180°).", "The relaxed crystal is itself among the listed phases, one from Alexandria.", "No moments survive from a start with parallel spins.", "The band gap is direct, at Γ."], "on_the_method": {"known_error": "On compounds with a large volume per atom in our tests, it missed measured formation enthalpies by 0.06 eV per atom and volumes by 1.7% on average. Its competing phases and elements may have used any of our builds. Put on one zero, their energies agreed within 0.13 meV per atom in nine of ten, but about one magnetic run in fifty ended in another state."}}, "run_times": {"relaxation_and_ground_state": ["The learned potential PET-MAD, first guess at the structure, which DFT may not use (12 atoms): 15 s on 4 vCPUs (AMD EPYC).", "Our DFT code, r²SCAN+rVV10 single point, 2 runs (12 atoms): 12 s (18 k-points) and 14 s (3×3×3 k-mesh, spin-polarised) on 4 vCPUs.", "Our DFT code, r²SCAN+rVV10 relaxation, 2 runs (12 atoms): 11 s (100 k-points, 2 steps) and 24 s (3×3×3 k-mesh, 8 steps) on 16 vCPUs (Intel Xeon).", "Our DFT code, r²SCAN+rVV10 single point with band energies, 2 runs (12 atoms, 3×3×3 k-mesh): 12 s (bands at 37 k-points) and 16 s (bands at 75 k-points) on 16 vCPUs (Intel Xeon).", "Our DFT code, r²SCAN+rVV10+SOC single point with band energies, 2 runs (12 atoms, 18 k-points): 14 s (bands at 8 k-points) and 14 s (with a search for the band edges over many further k-points) on 16 vCPUs.", "Together these used 27 vCPU-minutes."]}}